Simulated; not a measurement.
{"material": "amorphous SiO₂/largely crystalline HfO₂ with an oxide layer of 50% Bi and 50% Rb", "family": "dipole layers between amorphous silica and largely crystalline hafnia", "design": {"dopant": "Rb", "codopant": "Bi", "share": 50}, "added_cations_1e14_per_cm2": {"Bi": 3.63, "Rb": 3.63}, "method": "Learned potentials made this structure. NEP89 quenched the two films, and PET-MAD relaxed them, and then, with every mass set to 25 u, melted the middle of the stack at 5000 K, held it at 3200 K for 4.5 ps, cooled it to 1400 K in 9 ps and then to 100 K, and relaxed it. r²SCAN at 500 eV (PAW, Γ point, dipole correction) then relaxed it for up to 12 steps, towards 0.12 eV/Å. Atoms tagged 0 stayed where the potentials put them, and those tagged 2 moved as one body. The undoped stacks' and crystalline oxides' values were calculated beforehand in the DFT code, with the same PAW files. A threshold shift is the vacuum step of a blank, which is the same stack with a layer of HfO₂, less this stack's.", "check_against_measurements": "This method missed its check: for six elements, differences between mean shifts were 0.32 V off, where 0.25 was allowed and predicting no change gives 0.44. That supports a large change's direction, and not its size. The other quantities are unchecked. No measured shift was compared for Bi. No measured shift was compared for Rb.", "limits": "There is no silicon channel, gate metal or fixed charge, and the layer was put at the interface by hand. The potentials have no explicit long-range electrostatics. PET-MAD's energies favour large dipoles more than r²SCAN's do, so it probably exaggerates differences between layers. The slab's free faces can set its gap. The melt's height is fixed by an assumed volume for each oxide, which the added thickness mostly repeats.", "note": "This is one small glass. Its step scatters from glass to glass by 0.6 to 1.2 V, depending on the layer, so only the mean of many is a prediction. A state's shares are as the DFT code divides it among the atoms, and another division would give other shares.", "zero_of_the_shifts": "The blank only adds HfO₂ to HfO₂, which should shift nothing, yet its vacuum step lies 0.26 ± 0.05 V from that of the stack with no layer, for an unknown cause. So the zero of these shifts is unsure by about that much, and those from the blank were mostly more negative than the measured ones.", "threshold_shift_of_all_cells_V": {"mean": -1.422, "standard_error": 0.084, "cells": 125, "mean_from_the_stack_with_no_layer": -1.171}, "r2SCAN": {"vacuum_step_hafnia_less_silica_eV": 0.303, "slab_gap_eV": 3.543, "highest_filled_state_shares": {"O": 0.76, "Si": 0.0, "Hf": 0.04, "Rb": 0.0, "Bi": 0.2}, "lowest_empty_state_shares": {"O": 0.45, "Si": 0.03, "Hf": 0.04, "Rb": 0.06, "Bi": 0.42}, "threshold_shift_V": -1.692, "largest_force_left_eV_per_angstrom": 0.083, "dopants": {"Bi": {"effective_coordination_number": 3.65, "oxygen_bond_angstrom": 2.177, "share_of_its_oxygens_on_Si": 0.23, "share_of_its_oxygens_on_Hf": 0.62}, "Rb": {"effective_coordination_number": 6.58, "oxygen_bond_angstrom": 2.968, "share_of_its_oxygens_on_Si": 0.68, "share_of_its_oxygens_on_Hf": 0.36}}, "Si_O_Si_bridges": 45, "oxygens_on_one_Si": 6, "O_O_bonds": 0}, "structure_from_the_learned_potentials": {"cell_angstrom": [10.5, 10.5, 30.0], "elements": "O O O Si O O Si Si O O O O O O Si O O Si Si O O O Si O O Si Si Si Si O O O Si Si O O O O O O O O O Si O Si O O O O O O Si Si Si O Si O Si O Si O O Si O Si Si O O O O O O O Hf O O O Hf O O O Hf O O O O Hf Hf Hf O Hf Hf Hf O Hf Hf O Hf O Hf Hf O O O Hf Hf O O O O O Hf O O O Hf O O O Hf Hf O Hf O Hf Hf O O O O O O O O O Hf O O O O O O O Rb O O O Rb O Rb O Bi O Rb O Bi Bi O Bi", "tags": "0010101110110011100001100000111101010111100011001100110001111111000011002121222112111212221121211121112122122111121222122221211111122211222212121111111111111111", "positions_angstrom": [[1.993, 1.491, 9.076], [4.124, 2.274, 7.679], [1.831, 8.979, 12.824], [9.264, 4.665, 6.155], [8.551, 8.512, 9.847], [5.684, 2.677, 5.648], [4.867, 9.717, 9.694], [3.571, 4.258, 11.375], [8.549, 0.298, 10.825], [8.797, 4.752, 7.709], [7.229, 8.806, 12.036], [0.64, 5.737, 9.846], [2.145, 7.383, 8.139], [10.11, 0.345, 8.831], [6.226, 5.228, 10.636], [9.874, 9.028, 12.288], [4.646, 5.45, 10.869], [0.971, 0.713, 8.068], [4.201, 2.12, 6.073], [4.209, 0.537, 5.711], [8.827, 8.846, 6.164], [3.511, 3.344, 10.021], [8.775, 10.079, 9.372], [0.707, 1.694, 6.786], [6.186, 9.282, 6.144], [2.077, 8.446, 6.906], [9.853, 7.606, 6.474], [4.667, 9.713, 6.532], [4.144, 0.024, 11.843], [2.919, 8.031, 15.09], [6.969, 4.237, 11.717], [6.566, 4.67, 9.162], [0.854, 7.152, 9.104], [8.492, 3.662, 11.548], [7.365, 2.613, 7.778], [4.154, 3.955, 12.809], [4.688, 10.034, 8.12], [3.479, 9.602, 10.568], [0.614, 6.702, 12.357], [0.921, 8.273, 10.3], [4.264, 9.528, 13.184], [10.065, 7.369, 8.1], [2.804, 2.816, 5.5], [7.881, 3.848, 8.696], [5.505, 0.25, 10.833], [8.84, 1.647, 13.945], [1.689, 9.894, 7.511], [1.978, 3.761, 7.777], [9.795, 4.574, 11.88], [7.136, 6.526, 10.886], [3.549, 8.567, 6.231], [7.71, 10.076, 8.168], [2.877, 9.296, 14.09], [0.628, 5.38, 11.434], [2.926, 2.761, 8.646], [8.186, 3.61, 5.481], [1.425, 3.113, 6.392], [5.825, 8.396, 9.734], [8.479, 9.828, 12.161], [8.381, 0.125, 13.529], [7.155, 8.082, 10.576], [8.516, 2.458, 12.565], [7.754, 2.009, 15.064], [0.739, 8.257, 11.923], [9.304, 6.249, 5.738], [7.235, 2.443, 6.156], [7.643, 9.903, 6.557], [7.726, 0.898, 5.865], [8.678, 3.276, 9.979], [1.992, 4.576, 11.677], [0.268, 4.088, 5.821], [0.856, 7.983, 5.923], [8.325, 4.898, 24.466], [1.221, 6.292, 19.83], [1.78, 3.145, 24.09], [6.85, 9.547, 16.308], [8.322, 1.398, 24.462], [0.309, 10.146, 22.705], [9.695, 8.395, 22.991], [4.29, 8.35, 20.893], [2.324, 0.094, 14.846], [0.307, 3.147, 22.703], [2.381, 6.733, 16.722], [4.273, 2.469, 15.607], [9.491, 4.905, 20.884], [3.032, 10.153, 22.507], [0.898, 5.351, 17.1], [1.781, 10.146, 24.092], [1.781, 6.644, 24.086], [7.032, 6.646, 24.094], [4.243, 1.399, 20.912], [2.951, 3.019, 20.334], [4.447, 8.398, 22.988], [3.143, 10.11, 20.392], [3.075, 8.398, 24.458], [8.349, 10.181, 20.339], [8.046, 6.569, 20.412], [1.859, 8.628, 20.209], [7.028, 3.145, 24.091], [7.085, 10.478, 18.711], [8.163, 3.289, 20.396], [0.098, 4.954, 18.865], [0.632, 1.397, 24.518], [9.404, 8.355, 20.916], [3.075, 4.895, 24.456], [9.695, 1.396, 22.991], [0.19, 1.571, 18.736], [5.884, 8.4, 24.519], [5.557, 3.145, 22.7], [1.491, 1.695, 17.258], [6.939, 1.684, 20.517], [3.486, 5.341, 15.829], [7.554, 0.857, 16.766], [3.034, 6.648, 22.502], [6.17, 4.335, 14.907], [5.56, 6.648, 22.704], [4.442, 1.395, 22.991], [0.634, 4.899, 24.516], [9.259, 6.622, 18.789], [8.283, 10.146, 22.507], [7.03, 10.146, 24.09], [9.693, 4.896, 22.991], [8.325, 8.396, 24.464], [5.508, 1.469, 19.162], [0.634, 8.393, 24.517], [3.124, 6.766, 20.284], [0.229, 8.154, 19.179], [1.225, 3.437, 19.501], [3.576, 6.878, 18.314], [9.475, 1.447, 20.773], [7.011, 4.905, 20.057], [8.282, 6.646, 22.508], [0.31, 6.645, 22.697], [5.883, 4.896, 24.515], [7.08, 8.264, 19.916], [9.295, 3.298, 18.695], [4.446, 4.896, 22.986], [5.881, 1.395, 24.517], [3.028, 3.142, 22.503], [3.074, 1.398, 24.466], [3.785, 4.895, 20.794], [8.279, 3.15, 22.506], [0.996, 8.107, 17.394], [5.561, 10.147, 22.698], [8.838, 4.461, 15.865], [1.838, 1.055, 19.976], [6.442, 2.279, 17.584], [9.391, 1.047, 17.206], [10.284, 9.467, 15.501], [10.36, 1.812, 14.311], [0.932, 1.47, 11.686], [3.508, 1.373, 12.316], [5.001, 4.196, 16.74], [4.136, 2.901, 18.783], [5.185, 6.731, 13.836], [4.445, 10.239, 18.795], [5.893, 8.697, 18.087], [2.019, 2.138, 15.342], [9.957, 10.041, 19.11], [5.471, 2.649, 13.827]]}, "structure_after_r2SCAN": {"cell_angstrom": [10.5, 10.5, 30.0], "elements": "O O O Si O O Si Si O O O O O O Si O O Si Si O O O Si O O Si Si Si Si O O O Si Si O O O O O O O O O Si O Si O O O O O O Si Si Si O Si O Si O Si O O Si O Si Si O O O O O O O Hf O O O Hf O O O Hf O O O O Hf Hf Hf O Hf Hf Hf O Hf Hf O Hf O Hf Hf O O O Hf Hf O O O O O Hf O O O Hf O O O Hf Hf O Hf O Hf Hf O O O O O O O O O Hf O O O O O O O Rb O O O Rb O Rb O Bi O Rb O Bi Bi O Bi", "tags": "0010101110110011100001100000111101010111100011001100110001111111000011002121222112111212221121211121112122122111121222122221211111122211222212121111111111111111", "positions_angstrom": [[1.993, 1.491, 9.076], [4.124, 2.274, 7.679], [1.767, 9.112, 12.834], [9.264, 4.665, 6.155], [8.548, 8.489, 9.82], [5.684, 2.677, 5.648], [4.873, 9.656, 9.677], [3.606, 4.172, 11.411], [8.562, 0.262, 10.829], [8.797, 4.752, 7.709], [7.195, 8.795, 12.003], [0.704, 5.738, 9.849], [2.145, 7.383, 8.139], [10.11, 0.345, 8.831], [6.25, 5.187, 10.672], [9.808, 8.915, 12.305], [4.676, 5.392, 10.935], [0.971, 0.713, 8.068], [4.201, 2.12, 6.073], [4.209, 0.537, 5.711], [8.827, 8.846, 6.164], [3.54, 3.342, 10.002], [8.779, 10.062, 9.373], [0.707, 1.694, 6.786], [6.186, 9.282, 6.144], [2.077, 8.446, 6.906], [9.853, 7.606, 6.474], [4.667, 9.713, 6.532], [4.099, -0.007, 11.777], [2.926, 8.058, 15.016], [7.026, 4.204, 11.732], [6.562, 4.643, 9.182], [0.854, 7.152, 9.104], [8.56, 3.673, 11.545], [7.365, 2.613, 7.778], [4.178, 3.838, 12.838], [4.688, 10.034, 8.12], [3.492, 9.482, 10.532], [0.774, 6.714, 12.354], [0.884, 8.289, 10.296], [4.263, 9.526, 13.126], [10.065, 7.369, 8.1], [2.804, 2.816, 5.5], [7.881, 3.848, 8.696], [5.471, 0.223, 10.784], [8.944, 1.62, 13.922], [1.689, 9.894, 7.511], [1.978, 3.761, 7.777], [9.825, 4.644, 11.86], [7.156, 6.496, 10.879], [3.549, 8.567, 6.231], [7.71, 10.076, 8.168], [2.896, 9.355, 14.065], [0.703, 5.385, 11.442], [2.926, 2.761, 8.646], [8.186, 3.61, 5.481], [1.425, 3.113, 6.392], [5.845, 8.347, 9.682], [8.46, 9.794, 12.166], [8.36, 0.139, 13.5], [7.16, 8.049, 10.556], [8.669, 2.464, 12.546], [7.897, 2.065, 15.051], [0.743, 8.28, 11.934], [9.304, 6.249, 5.738], [7.235, 2.443, 6.156], [7.643, 9.903, 6.557], [7.726, 0.898, 5.865], [8.719, 3.298, 9.965], [2.025, 4.516, 11.686], [0.268, 4.088, 5.821], [0.856, 7.983, 5.923], [8.606, 5.235, 24.538], [1.486, 6.616, 19.911], [2.062, 3.482, 24.162], [7.247, 9.715, 16.48], [8.604, 1.735, 24.534], [0.59, 10.483, 22.777], [9.977, 8.732, 23.064], [4.573, 8.673, 20.944], [2.496, 0.144, 14.918], [0.588, 3.484, 22.775], [2.547, 6.93, 16.785], [4.395, 2.59, 15.698], [9.775, 5.244, 20.956], [3.313, 10.49, 22.579], [1.037, 5.628, 17.153], [2.062, 10.483, 24.165], [2.063, 6.981, 24.158], [7.313, 6.982, 24.166], [4.524, 1.739, 20.966], [3.229, 3.357, 20.405], [4.728, 8.735, 23.061], [3.423, 10.438, 20.468], [3.357, 8.735, 24.531], [8.651, 10.49, 20.419], [8.331, 6.896, 20.501], [2.158, 8.953, 20.241], [7.309, 3.482, 24.163], [7.347, 10.799, 18.824], [8.442, 3.617, 20.486], [0.342, 5.274, 18.971], [0.914, 1.734, 24.591], [9.701, 8.688, 20.984], [3.357, 5.232, 24.529], [9.976, 1.733, 23.063], [0.478, 1.893, 18.806], [6.165, 8.736, 24.591], [5.838, 3.482, 22.773], [1.773, 1.917, 17.303], [7.189, 2.062, 20.58], [3.606, 5.464, 15.911], [7.832, 1.086, 16.877], [3.315, 6.984, 22.575], [6.281, 4.413, 14.88], [5.841, 6.984, 22.776], [4.724, 1.732, 23.063], [0.916, 5.236, 24.588], [9.53, 6.961, 18.868], [8.564, 10.483, 22.58], [7.312, 10.483, 24.163], [9.974, 5.233, 23.064], [8.607, 8.733, 24.536], [5.781, 1.792, 19.226], [0.916, 8.73, 24.589], [3.398, 7.086, 20.334], [0.514, 8.474, 19.245], [1.523, 3.755, 19.523], [3.8, 7.105, 18.348], [9.75, 1.777, 20.838], [7.302, 5.242, 20.132], [8.563, 6.983, 22.58], [0.591, 6.982, 22.769], [6.164, 5.233, 24.588], [7.371, 8.603, 20.016], [9.565, 3.617, 18.781], [4.728, 5.233, 23.059], [6.162, 1.732, 24.589], [3.31, 3.478, 22.576], [3.355, 1.734, 24.539], [4.062, 5.221, 20.857], [8.56, 3.486, 22.579], [1.269, 8.392, 17.459], [5.843, 10.484, 22.77], [8.989, 4.474, 16.039], [2.117, 1.38, 20.047], [6.686, 2.544, 17.586], [9.647, 1.419, 17.264], [10.333, 9.508, 15.566], [10.471, 1.644, 14.277], [0.882, 1.474, 11.649], [3.385, 1.315, 12.171], [5.147, 4.368, 16.804], [4.399, 3.234, 18.824], [5.063, 6.669, 13.757], [4.726, 10.564, 18.858], [6.157, 8.978, 18.223], [2.181, 2.197, 15.34], [10.232, 10.366, 19.163], [5.614, 2.696, 13.942]]}, "run_times": ["melt and quench of 2 cells with the learned potential PET-MAD, 64 runs (160 atoms): 1,852 to 6,949 s each on 4 vCPUs (AMD EPYC, Intel Xeon).", "r²SCAN relaxation, 125 runs (160 atoms): 99 to 931 s each on 16 vCPUs (AMD EPYC, Intel Xeon).", "HSE06 single point, 3 runs (160 atoms): 389 to 431 s each on 16 vCPUs (AMD EPYC)."]}